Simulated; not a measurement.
{"formula": "La2Ni2In", "space_group": "P4/mbm", "property": "surface energy and work function", "of": {"face": "(2 0 1)", "termination": "Ni, with La at 0.24 Å beneath it as cut"}, "method": {"name": "r²SCAN on a slab", "program": "dft", "known_error": "In our r²SCAN tests, work functions were 0.2 eV too low on average and up to 0.7 (37 faces of 16 crystals), and five elements' mean surface energies within 21% of measurement; compounds' are untested."}, "notes": ["The slab has no spin, so any moment that Ni would take up at the face is left out.", "The surface stress is rough: in our test on one face of a metal, it went from 0.8 to 1.9 N/m with the mesh and the thickness.", "The cut breaks 14.5 La–Ni (2.95 to 3.00 Å), 12.1 La–La (3.83 to 3.96 Å), 9.7 La–In (3.41 Å) and 4.8 Ni–In (3.05 Å) bonds per nm², for the two new faces together.", "The slab is bare and stoichiometric. A learned potential (PET-OMat) chose its cut and starting positions, from which r²SCAN relaxed it. A reconstruction may have been missed, and no other thickness was tried.", "The remaining notes are on the crystal's structure and ground state.", "A real form can lie above another if it is made at high pressure or temperature. DFT can also misrank two forms, as r²SCAN puts rutile above anatase, and hcp Co above bcc."], "values": {"surface_energy_J_per_m2": 0.89, "work_function_eV": 2.85, "tensile_surface_stress_averaged_over_directions_N_per_m": 1.0, "outer_atoms_move_out_from_slab_middle_A": {"Ni": -0.51}}, "structure": {"cell": {"a": 7.615, "c": 3.889}, "sites": [["La", "4g", 0.178, 0.678, 0], ["Ni", "4h", 0.3835, 0.8835, 0.5], ["In", "2b", 0, 0, 0.5]], "relaxed_in": "r²SCAN", "starting_structure": "a calculated one from the Materials Project", "slab": {"atoms": 40, "thickness_A": 10.9, "surface_cell": {"a": 7.61, "b": 10.89, "gamma": 90.0}}}, "ground_state": {"method": "r²SCAN", "program": "dft", "energy_above_hull_meV_per_atom": 16, "magnetic_order": "none"}, "notes_on_the_results": {"notes": ["The remaining notes are on the crystal's structure and ground state.", "The crystal lies 16 meV per atom above another structure of this formula, one built by analogy with a form of Sm₂Ni₂In, in space group Cmmm."]}, "run_times": {"this_property": ["The learned potential PET-OMat, first guess at the structure, which DFT may not use (10 atoms): 9 s on 4 vCPUs (Intel Xeon).", "The learned potential PET-OMat, screening and relaxations of candidate slabs, 3 runs (at most 112 atoms): from 30 s (1 face) to 4.2 min (11 faces) on 16 vCPUs (AMD EPYC), summing to 5.5 min.", "r²SCAN relaxation in a fixed cell (40 atoms, 20 k-points, cell with vacuum, 5 steps): 6 s on one H100 GPU.", "r²SCAN relaxation in a fixed cell, 3 runs (cell with vacuum): from 62 s (20 atoms, 50 k-points, 6 steps) to 5.8 min (60 atoms, 20 k-points, 6 steps) on 16 vCPUs (Intel Xeon), summing to 9.3 min.", "r²SCAN relaxation in a fixed cell (30 atoms, 40 k-points, cell with vacuum, 5 steps): 2.6 min on 4 vCPUs (AMD EPYC).", "r²SCAN single point, 4 runs: from 3.0 min (10 atoms, 960 k-points) to 5.0 min (30 atoms, 84 k-points, cell with vacuum) on 4 vCPUs (Intel Xeon), summing to 16 min.", "r²SCAN single point, 6 runs: from 16 s (10 atoms, 1,008 k-points) to 6.7 min (60 atoms, 42 k-points, cell with vacuum) on 16 vCPUs, summing to 12 min.", "Together these used 8.4 vCPU-hours and 6 s of an H100.", "These runs were for 5 cuts of its faces together."]}}